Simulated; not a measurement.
{"formula": "CoZrF6", "space_group": "R-3m", "property": "phonon spectrum", "method": {"name": "harmonic phonons by finite displacements in r²SCAN+U", "program": "Our DFT code for the forces and phonopy 4.13 for the interpolation, with our own scripts for the force constants and sums", "known_error": "In our tests of r²SCAN, 11 of 136 crystals with a measured structure had an imaginary mode, and in 7 crystals whose lowest mode was at 20i to 73i cm⁻¹, VASP's lay within 9 cm⁻¹ of it."}, "notes": ["The force constants are from frozen waves at 6 distinct wavevectors, on a superlattice that is at least 11 Å across.", "Its magnetic state has less symmetry than its space group, as has any distortion that comes with it, which can split modes, and where it makes two kinds of one named point, the softer is listed.", "The LO–TO splitting is from Born charges and ε∞ found by perturbation theory in our DFT code with PBEsol+U, on the crystal as relaxed in PBEsol+U, with a U of 3.32 eV on Co, so the longitudinal modes and the highest frequency are less sure than the rest.", "The zone's boundary is listed only where a wave doubles the cell.", "The dispersion's lines are in the reciprocal axes of the conventional cell, and run from Γ up to the wave that doubles the primitive cell. A point with * is interpolated, which is least sure for the lowest branches, and can make a real mode imaginary. At ζ = 0 the longitudinal modes have their shift for that direction. The moments make some equivalent directions unlike. Each line is only one of those, and its indices don't say which.", "A negative frequency is an imaginary one.", "Wavevectors q are in the reciprocal axes of the conventional cell.", "The remaining notes are on the crystal's structure and ground state.", "In our tests on five chlorides and bromides, the gap in r²SCAN with a U was up to 1.5 eV too narrow. We have tested no fluoride, whose gap may be several eV too narrow.", "r²SCAN+U can choose the wrong magnetic order, or give one to a crystal that really has none.", "With a U, an order of the d orbitals can distort a crystal far more than it really does."], "caution": "Some of these results are doubtful; see the notes after them.", "values": {"has_imaginary_modes": true, "most_imaginary_frequency_cm-1": -28, "most_imaginary_at": "Γ", "highest_frequency_cm-1": 660, "optical_frequencies_at_gamma_cm-1": [-28, -27, -27, 129, 129, 152, 176, 198, 198, 237, 237, 237, 273, 287, 287, 482, 482, 507, 514, 514, 660], "frequencies_at_zone_boundary_cm-1": {"q = (0, 1/2, 1)": [-27, 52, 59, 97, 134, 134, 140, 149, 157, 167, 172, 181, 187, 187, 242, 289, 304, 326, 482, 511, 516, 521, 599, 635], "q = (1/2, 0, 1/2)": [87, 89, 89, 93, 95, 106, 154, 158, 159, 198, 201, 213, 218, 218, 222, 245, 259, 279, 472, 472, 514, 520, 649, 658], "q = (0, 0, 3/2)": [91, 91, 94, 95, 95, 116, 152, 159, 159, 196, 205, 205, 220, 220, 245, 245, 259, 260, 472, 472, 520, 520, 645, 657]}, "dispersion_cm-1": {"(ζ, 0, 0)": {"ζ = 0": [-28, -27, -27, 0, 0, 0, 129, 129, 152, 176, 198, 237, 237, 237, 241, 273, 287, 290, 482, 482, 507, 514, 649, 660], "ζ = 3/8*": [51, 79, 82, 85, 95, 113, 125, 150, 159, 195, 198, 202, 219, 219, 227, 265, 275, 284, 476, 480, 513, 518, 645, 654], "ζ = 3/4*": [60, 71, 88, 91, 103, 130, 132, 143, 158, 177, 201, 212, 220, 220, 235, 239, 262, 308, 472, 489, 514, 520, 638, 650], "ζ = 9/8*": [53, 74, 80, 89, 89, 121, 131, 148, 148, 195, 196, 211, 215, 225, 230, 260, 280, 282, 478, 480, 517, 518, 639, 655], "ζ = 3/2": [-27, 52, 59, 97, 134, 134, 140, 149, 157, 167, 172, 181, 187, 187, 242, 289, 304, 326, 482, 511, 516, 521, 599, 635]}, "(ζ, ζ, 0)": {"ζ = 0": [-28, -27, -27, 0, 0, 0, 129, 129, 152, 176, 198, 237, 237, 237, 241, 273, 287, 290, 482, 482, 507, 514, 649, 660], "ζ = 1/6*": [44, 53, 55, 66, 89, 111, 121, 138, 157, 183, 202, 217, 228, 229, 240, 250, 271, 294, 474, 484, 511, 517, 646, 657], "ζ = 1/4*": [70, 72, 86, 88, 95, 128, 138, 145, 159, 180, 204, 205, 219, 219, 225, 236, 276, 303, 472, 488, 513, 519, 643, 648], "ζ = 1/3*": [66, 83, 90, 98, 115, 129, 140, 145, 153, 170, 181, 204, 207, 208, 224, 255, 291, 313, 474, 496, 513, 520, 632, 639], "ζ = 1/2": [-27, 52, 59, 97, 134, 134, 140, 149, 157, 167, 172, 181, 187, 187, 242, 289, 304, 326, 482, 511, 516, 521, 599, 635]}, "(0, 0, ζ)": {"ζ = 0": [-28, -27, -27, 0, 0, 0, 129, 129, 152, 198, 198, 230, 237, 237, 237, 273, 287, 287, 482, 482, 514, 514, 643, 660], "ζ = 3/8*": [12, 15, 15, 34, 34, 46, 131, 131, 149, 198, 198, 228, 234, 234, 237, 274, 284, 284, 481, 481, 514, 514, 642, 660], "ζ = 3/4*": [52, 53, 53, 67, 68, 91, 138, 138, 140, 201, 201, 220, 226, 226, 241, 274, 274, 274, 478, 478, 516, 516, 642, 660], "ζ = 9/8*": [77, 78, 79, 91, 92, 126, 131, 149, 149, 207, 208, 208, 215, 215, 249, 258, 258, 269, 474, 474, 519, 519, 644, 658], "ζ = 3/2": [91, 91, 94, 95, 95, 116, 152, 159, 159, 196, 205, 205, 220, 220, 245, 245, 259, 260, 472, 472, 520, 520, 645, 657]}}, "density_of_states": {"bin_width_cm-1": 40, "percent_of_modes": [1, 8, 12, 15, 10, 15, 6, 7, 0, 0, 0, 4, 12, 0, 0, 4, 4], "percent_imaginary": 0.5}, "mean_frequency_cm-1": null, "zero_point_energy_meV_per_atom": null, "vibrational_entropy_J_per_K_mol_atoms": null, "isochoric_heat_capacity_J_per_K_mol_atoms": null}, "structure": {"cell": {"a": 5.749, "c": 13.852}, "sites": [["Co", "3a", 0, 0, 0], ["Zr", "3b", 0, 0, 0.5], ["F", "18h", 0.165, 0.835, 0.5838]], "relaxed_in": "r²SCAN+U (U = 2.3 eV on Co)", "starting_structure": "a measured one from the Crystallography Open Database"}, "ground_state": {"method": "r²SCAN+U", "program": "our DFT code", "energy_above_hull_meV_per_atom": 23, "magnetic_order": "antiferromagnetic"}, "notes_on_the_results": {"notes": ["There are imaginary modes at 3 of the 6 wavevectors that were calculated. The lowest calculated mode is 28i cm⁻¹ at Γ. It has 100% of its kinetic energy on F, and moves the atoms mostly perpendicular to c. F moves furthest. So the crystal would distort at 0 K, unless zero-point motion prevents it. Heat can make such a structure stable, which harmonic phonons can't show.", "The optical frequencies at Γ are without the shift of the longitudinal modes, which takes none above the highest.", "The sums over the modes don't count as values, since they need every mode to be real. With every imaginary mode, which is 0.5% of all, taken as a real one of the same size, the sums over the zone give a mean frequency of 263 cm⁻¹, a zero-point energy of 48.8 meV per atom, and at 298 K an entropy of 27.4 and a heat capacity of 21.2 J/(K·mol of atoms). The lowest gap in the spectrum runs from 326 to 471 cm⁻¹.", "The forces are those of its calculated antiferromagnetic order at 0 K.", "Its d or f orbitals are ordered, and how its modes split depends on which of their states the search found.", "The remaining notes are on the crystal's structure and ground state.", "The crystal's relaxation began in space group Fm-3m with 8 atoms in the primitive cell, and didn't keep that symmetry."]}, "run_times": {"this_property": ["Our DFT code, r²SCAN+U single point, 26 runs (16 atoms, 32 k-points, spin-polarised): 29 to 92 s each on 4 vCPUs (AMD EPYC), summing to 27 min.", "Our DFT code, r²SCAN+U single point, 43 runs (32 atoms, 16 k-points, spin-polarised): 30 to 51 s each on 16 vCPUs, summing to 27 min.", "Our DFT code, PBEsol+U single point, 4 runs (16 atoms, spin-polarised): from 11 s (24 k-points, light settings) to 25 s (32 k-points) on 4 vCPUs (AMD EPYC), summing to 64 s.", "Our DFT code, PBEsol+U search for the lowest filling of the orbitals, 2 runs (16 atoms, 15 k-points, spin-polarised, light settings): 11 to 62 s each on 4 vCPUs (AMD EPYC).", "Our DFT code, PBEsol+U relaxation, 2 runs (16 atoms, spin-polarised): 13 s (32 k-points, 6 steps) and 17 s (160 k-points, 2 steps) on 16 vCPUs (AMD EPYC).", "Our DFT code, PBEsol+U single point with band energies, 3 runs (16 atoms, 160 k-points, spin-polarised): from 15 s (bands at 26 k-points) to 28 s (bands at 45 k-points) on 16 vCPUs (AMD EPYC), summing to 65 s.", "Our DFT code, PBEsol+U DFPT permittivity and Born charges with their ground state (16 atoms, 32 k-points, spin-polarised): 77 s on 16 vCPUs (AMD EPYC).", "phonopy, phonon spectrum and thermal properties from given force constants (8 atoms): 3 s on 4 vCPUs (Intel Xeon).", "phonopy, phonon density of states from given force constants (8 atoms): 2 s on 4 vCPUs (Intel Xeon).", "phonopy, phonon dispersion from given force constants (8 atoms): 2 s on 4 vCPUs (Intel Xeon).", "Together these used 10 vCPU-hours."]}}